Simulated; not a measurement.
{"material": "amorphous SiO₂/largely crystalline HfO₂ with an oxide layer of 50% Gd and 50% Sm", "family": "dipole layers between amorphous silica and largely crystalline hafnia", "design": {"dopant": "Sm", "codopant": "Gd", "share": 50}, "added_cations_1e14_per_cm2": {"Gd": 3.63, "Sm": 3.63}, "method": "Learned potentials made this structure. NEP89 quenched the two films, and PET-MAD relaxed them, and then, with every mass set to 25 u, melted the middle of the stack at 5000 K, held it at 3200 K for 4.5 ps, cooled it to 1400 K in 9 ps and then to 100 K, and relaxed it. r²SCAN in VASP at 420 eV (PAW, Γ point, dipole correction) then relaxed it for up to 12 steps, towards 0.12 eV/Å. Atoms tagged 0 stayed where the potentials put them, and those tagged 2 moved as one body. A threshold shift is the vacuum step of a blank, which is the same stack with a layer of HfO₂, less this stack's. The learned potential is poor for open 4f shells, so it melted Y in place of Gd, and only the DFT relaxation tells the two apart. There Gd is trivalent, with its 4f electrons held in the core, so their levels are left out of the gap. The learned potential is poor for open 4f shells, so it melted Y in place of Sm, and only the DFT relaxation tells the two apart. There Sm is trivalent, with its 4f electrons held in the core, so their levels are left out of the gap. Our DFT code has no PAW file of Eu, Gd or Yb with 4f in the core, so VASP calculated these cells. The undoped ones are our DFT code's.", "check_against_measurements": "This method missed its check: for six elements, differences between mean shifts were 0.32 V off, where 0.25 was allowed and predicting no change gives 0.44. That supports a large change's direction, and not its size. The other quantities are unchecked. Measured with Gd alone, in other stacks: about −0.35 V from a cap of unknown dose, though +0.11 V without the gate's silicon overlayer (Caraveo-Frescas et al., Applied Physics Letters, 2012). No measured shift was compared for Sm.", "limits": "There is no silicon channel, gate metal or fixed charge, and the layer was put at the interface by hand. The potentials have no explicit long-range electrostatics. PET-MAD's energies favour large dipoles more than r²SCAN's do, so it probably exaggerates differences between layers. The slab's free faces can set its gap. The melt's height is fixed by an assumed volume for each oxide, which the added thickness mostly repeats.", "note": "This is one small glass. Its step scatters from glass to glass by 0.6 to 1.2 V, depending on the layer, so only the mean of many is a prediction. A state's shares are of its weight inside VASP's PAW spheres, and another division would give other shares.", "caution": "Some of these results are doubtful; see the notes after them.", "zero_of_the_shifts": "The blank only adds HfO₂ to HfO₂, which should shift nothing, yet its vacuum step lies 0.26 ± 0.05 V from that of the stack with no layer, for an unknown cause. So the zero of these shifts is unsure by about that much, and those from the blank were mostly more negative than the measured ones.", "threshold_shift_of_all_cells_V": {"mean": -0.564, "standard_error": 0.083, "cells": 127, "mean_from_the_stack_with_no_layer": -0.296}, "r2SCAN": {"vacuum_step_hafnia_less_silica_eV": -0.377, "slab_gap_eV": 4.282, "highest_filled_state_shares": {"Si": 0.0, "O": 0.89, "Hf": 0.05, "Sm": 0.01, "Gd": 0.05}, "lowest_empty_state_shares": {"Si": 0.06, "O": 0.28, "Hf": 0.15, "Sm": 0.18, "Gd": 0.33}, "threshold_shift_V": -1.25, "largest_force_left_eV_per_angstrom": 0.107, "dopants": {"Gd": {"effective_coordination_number": 5.41, "oxygen_bond_angstrom": 2.296, "share_of_its_oxygens_on_Si": 0.21, "share_of_its_oxygens_on_Hf": 0.74}, "Sm": {"effective_coordination_number": 5.73, "oxygen_bond_angstrom": 2.358, "share_of_its_oxygens_on_Si": 0.25, "share_of_its_oxygens_on_Hf": 0.7}}, "Si_O_Si_bridges": 45, "oxygens_on_one_Si": 6, "O_O_bonds": 0}, "structure_from_the_learned_potentials": {"cell_angstrom": [10.5, 10.5, 29.0], "elements": "Si Si O O Si O O Si O Si Si Si O O O O Si Si O O O O Si O O O O O Si O Si O O O O O Si O Si O Si O O O O O O O O O Si O Si Si Si Si O Si O O O O O Si Si O O O O O O Si O O O O O O Hf O O O O O Hf O O Hf O Hf O O Hf O O O Hf Hf O Hf Hf O O Hf O O O O Hf Hf O Hf Hf Hf O O O O Hf O O O O O O O Hf O Hf Hf O O Hf O O O O Hf Hf Hf O Hf O O Sm O O O O O O O Gd Sm O Gd Gd O Sm Gd Sm O O O", "tags": "10011110111001011101001010100101101010011100011111101000111000010011101011221221211222222111112112122221121222212121111222111111212221212121112211111111111111111111", "positions_angstrom": [[7.189, 4.715, 12.854], [10.06, 7.42, 6.177], [2.42, 7.739, 7.315], [3.646, 8.2, 9.669], [9.333, 8.49, 13.881], [0.637, 3.462, 9.32], [6.233, 5.82, 9.807], [6.4, 3.985, 6.723], [5.687, 10.334, 10.61], [2.506, 1.636, 11.921], [8.231, 2.568, 11.341], [7.18, 6.887, 5.871], [9.618, 8.591, 7.229], [1.959, 3.16, 11.671], [2.889, 2.609, 8.239], [0.636, 9.476, 9.904], [0.578, 3.575, 10.928], [7.505, 4.904, 9.369], [6.654, 5.325, 5.781], [0.272, 5.114, 11.306], [2.307, 5.9, 5.52], [6.117, 7.909, 5.14], [5.038, 5.346, 10.82], [0.992, 3.598, 6.714], [4.155, 4.332, 9.894], [8.722, 7.001, 5.311], [9.818, 7.536, 10.998], [6.251, 1.048, 8.287], [8.091, 9.01, 7.594], [5.727, 4.684, 12.125], [3.432, 8.661, 8.166], [4.108, 1.425, 11.989], [9.426, 9.779, 14.987], [0.709, 1.144, 8.161], [7.569, 3.618, 10.328], [4.889, 4.062, 7.293], [9.448, 5.992, 11.006], [2.571, 5.163, 7.994], [4.986, 8.916, 5.765], [1.907, 7.899, 11.619], [1.56, 0.138, 9.175], [9.85, 7.193, 14.669], [0.806, 8.001, 5.273], [0.138, 6.085, 6.938], [6.625, 2.439, 6.142], [5.898, 0.176, 13.399], [7.83, 1.152, 10.68], [8.309, 5.608, 12.078], [9.848, 2.632, 11.434], [8.876, 5.721, 9.519], [3.483, 7.981, 11.248], [2.778, 10.134, 8.158], [0.486, 8.582, 11.267], [1.266, 2.675, 8.048], [3.678, 4.028, 8.36], [6.469, 0.862, 6.662], [4.185, 6.552, 11.494], [5.009, 0.051, 12.086], [7.668, 3.102, 12.809], [7.447, 4.266, 7.922], [7.717, 10.283, 6.606], [4.834, 8.659, 7.371], [3.55, 8.438, 5.078], [6.883, 0.305, 9.641], [1.484, 5.181, 6.768], [7.299, 7.582, 7.356], [2.064, 0.864, 10.544], [7.784, 9.556, 9.092], [10.487, 9.156, 12.762], [5.354, 0.035, 5.738], [4.045, 9.198, 12.162], [2.321, 7.546, 5.7], [2.118, 8.69, 15.986], [7.915, 9.621, 18.279], [3.669, 4.313, 23.87], [6.114, 7.807, 23.918], [2.554, 0.899, 20.252], [6.434, 6.055, 22.106], [7.551, 0.807, 22.386], [10.368, 6.057, 17.864], [3.713, 6.052, 21.91], [2.574, 4.266, 20.191], [1.924, 1.221, 13.383], [8.968, 9.555, 21.909], [7.551, 4.306, 22.392], [8.922, 7.807, 23.867], [3.668, 0.808, 23.861], [2.302, 7.804, 22.388], [6.109, 0.802, 23.911], [1.214, 4.365, 18.214], [5.06, 0.773, 19.941], [2.561, 2.568, 18.118], [9.259, 9.538, 19.831], [10.377, 0.786, 20.136], [8.915, 0.809, 23.862], [4.214, 3.939, 15.41], [3.84, 9.55, 16.485], [10.216, 6.055, 23.495], [3.968, 0.878, 15.776], [2.302, 4.306, 22.392], [4.967, 9.553, 23.49], [6.433, 2.557, 22.104], [1.188, 9.556, 22.108], [6.611, 4.226, 18.552], [10.441, 2.343, 18.166], [6.113, 4.302, 23.922], [10.353, 7.814, 19.861], [8.961, 2.56, 21.91], [4.965, 6.054, 23.498], [2.299, 0.807, 22.39], [3.712, 2.563, 21.911], [9.292, 6.072, 19.78], [7.554, 7.805, 22.392], [3.893, 2.588, 19.721], [1.183, 6.054, 22.101], [7.794, 0.77, 20.263], [2.621, 7.82, 20.181], [5.137, 7.761, 19.891], [9.232, 2.546, 19.834], [8.92, 4.313, 23.868], [3.715, 9.553, 21.905], [1.182, 2.556, 22.1], [5.356, 2.473, 18.039], [0.004, 9.812, 18.092], [7.838, 4.231, 20.251], [7.876, 2.405, 18.322], [1.309, 0.88, 18.614], [7.825, 7.822, 20.198], [10.214, 9.554, 23.497], [3.882, 6.028, 19.712], [0.864, 7.803, 23.918], [0.858, 0.807, 23.919], [4.964, 2.555, 23.497], [5.072, 4.287, 19.894], [0.862, 4.303, 23.918], [5.325, 9.488, 18.023], [3.671, 7.806, 23.86], [4.008, 9.465, 19.852], [10.213, 2.556, 23.495], [6.661, 7.746, 18.447], [1.03, 4.093, 16.288], [6.562, 0.762, 18.57], [6.438, 9.554, 22.098], [8.961, 6.057, 21.909], [5.734, 2.438, 15.746], [7.856, 5.972, 18.38], [2.553, 5.961, 18.187], [10.354, 4.322, 19.823], [4.874, 8.232, 15.424], [6.866, 4.289, 16.538], [7.055, 5.345, 14.315], [2.736, 9.747, 18.278], [1.187, 10.036, 14.587], [1.296, 7.837, 18.143], [5.32, 6.06, 18.021], [2.374, 2.643, 15.573], [9.286, 0.651, 16.756], [7.855, 8.435, 13.344], [8.713, 5.952, 16.103], [5.342, 5.879, 15.74], [6.733, 9.34, 14.904], [0.972, 0.954, 16.19], [7.207, 7.481, 16.409], [7.04, 0.702, 16.331]]}, "structure_after_r2SCAN": {"cell_angstrom": [10.5, 10.5, 29.0], "elements": "Si Si O O Si O O Si O Si Si Si O O O O Si Si O O O O Si O O O O O Si O Si O O O O O Si O Si O Si O O O O O O O O O Si O Si Si Si Si O Si O O O O O Si Si O O O O O O Si O O O O O O Hf O O O O O Hf O O Hf O Hf O O Hf O O O Hf Hf O Hf Hf O O Hf O O O O Hf Hf O Hf Hf Hf O O O O Hf O O O O O O O Hf O Hf Hf O O Hf O O O O Hf Hf Hf O Hf O O Sm O O O O O O O Gd Sm O Gd Gd O Sm Gd Sm O O O", "tags": "10011110111001011101001010100101101010011100011111101000111000010011101011221221211222222111112112122221121222212121111222111111212221212121112211111111111111111111", "positions_angstrom": [[7.207, 4.643, 12.737], [10.06, 7.42, 6.177], [2.42, 7.739, 7.315], [3.688, 8.203, 9.66], [9.342, 8.382, 13.585], [0.634, 3.455, 9.314], [6.281, 5.794, 9.806], [6.4, 3.985, 6.723], [5.68, 10.319, 10.561], [2.521, 1.579, 11.858], [8.266, 2.496, 11.308], [7.18, 6.887, 5.871], [9.618, 8.591, 7.229], [2.006, 3.108, 11.615], [2.889, 2.609, 8.239], [0.653, 9.402, 9.75], [0.612, 3.535, 10.924], [7.541, 4.86, 9.375], [6.654, 5.325, 5.781], [0.332, 5.069, 11.321], [2.307, 5.9, 5.52], [6.117, 7.909, 5.14], [5.06, 5.336, 10.792], [0.992, 3.598, 6.714], [4.154, 4.343, 9.878], [8.722, 7.001, 5.311], [9.906, 7.446, 10.852], [6.251, 1.048, 8.287], [8.091, 9.01, 7.594], [5.731, 4.588, 12.052], [3.432, 8.661, 8.166], [4.128, 1.413, 11.927], [9.439, 9.58, 14.761], [0.709, 1.144, 8.161], [7.591, 3.542, 10.297], [4.889, 4.062, 7.293], [9.515, 5.919, 10.944], [2.571, 5.163, 7.994], [4.986, 8.916, 5.765], [1.956, 7.938, 11.578], [1.55, 0.118, 9.13], [9.907, 7.049, 14.271], [0.806, 8.001, 5.273], [0.138, 6.085, 6.938], [6.625, 2.439, 6.142], [6.018, 0.273, 13.299], [7.871, 1.088, 10.65], [8.336, 5.506, 11.957], [9.878, 2.591, 11.428], [8.95, 5.612, 9.463], [3.54, 7.987, 11.243], [2.778, 10.134, 8.158], [0.521, 8.539, 11.118], [1.266, 2.675, 8.048], [3.678, 4.028, 8.36], [6.469, 0.862, 6.662], [4.244, 6.556, 11.48], [5.052, 0.062, 12.046], [7.669, 3.019, 12.773], [7.447, 4.266, 7.922], [7.717, 10.283, 6.606], [4.834, 8.659, 7.371], [3.55, 8.438, 5.078], [6.89, 0.281, 9.622], [1.484, 5.181, 6.768], [7.299, 7.582, 7.356], [2.048, 0.796, 10.511], [7.787, 9.533, 9.086], [10.445, 9.176, 12.516], [5.354, 0.035, 5.738], [4.116, 9.191, 12.174], [2.321, 7.546, 5.7], [2.184, 8.345, 15.712], [7.981, 9.275, 17.996], [3.764, 3.949, 23.542], [6.21, 7.444, 23.589], [2.642, 0.558, 19.944], [6.529, 5.692, 21.777], [7.646, 0.444, 22.057], [10.469, 5.672, 17.646], [3.809, 5.688, 21.581], [2.663, 3.903, 19.878], [1.923, 1.118, 13.278], [9.063, 9.191, 21.58], [7.647, 3.943, 22.063], [9.017, 7.444, 23.538], [3.763, 0.444, 23.532], [2.398, 7.441, 22.059], [6.205, 0.439, 23.582], [1.287, 4.0, 17.987], [5.135, 0.401, 19.624], [2.672, 2.223, 17.808], [9.336, 9.208, 19.525], [10.45, 0.449, 19.83], [9.011, 0.446, 23.534], [4.285, 3.608, 15.079], [3.896, 9.194, 16.223], [10.311, 5.691, 23.166], [4.018, 0.448, 15.413], [2.398, 3.943, 22.063], [5.063, 9.19, 23.161], [6.528, 2.194, 21.775], [1.283, 9.192, 21.779], [6.693, 3.846, 18.217], [10.592, 2.072, 17.937], [6.208, 3.939, 23.593], [10.4, 7.475, 19.579], [9.057, 2.197, 21.581], [5.06, 5.69, 23.169], [2.395, 0.444, 22.061], [3.808, 2.2, 21.582], [9.366, 5.725, 19.488], [7.65, 7.441, 22.062], [4.003, 2.23, 19.407], [1.279, 5.691, 21.772], [7.869, 0.435, 19.948], [2.722, 7.457, 19.86], [5.221, 7.415, 19.58], [9.323, 2.213, 19.545], [9.015, 3.949, 23.539], [3.811, 9.189, 21.576], [1.278, 2.192, 21.772], [5.461, 2.132, 17.78], [0.072, 9.498, 17.816], [7.91, 3.856, 19.918], [8.017, 2.03, 17.991], [1.4, 0.54, 18.328], [7.906, 7.461, 19.898], [10.31, 9.191, 23.168], [3.993, 5.654, 19.409], [0.96, 7.44, 23.589], [0.954, 0.444, 23.59], [5.06, 2.192, 23.168], [5.163, 3.929, 19.582], [0.958, 3.94, 23.589], [5.414, 9.127, 17.698], [3.767, 7.442, 23.531], [4.102, 9.11, 19.548], [10.309, 2.192, 23.166], [6.76, 7.401, 18.183], [1.041, 3.804, 16.041], [6.628, 0.433, 18.261], [6.534, 9.19, 21.769], [9.057, 5.694, 21.58], [5.876, 2.049, 15.125], [7.946, 5.621, 18.076], [2.702, 5.543, 17.865], [10.436, 3.989, 19.586], [4.869, 7.838, 15.155], [6.968, 3.911, 16.203], [7.091, 5.312, 14.156], [2.836, 9.442, 17.99], [1.273, 9.761, 14.372], [1.392, 7.474, 17.846], [5.44, 5.688, 17.768], [2.439, 2.368, 15.353], [9.344, 0.446, 16.547], [7.873, 8.335, 13.005], [8.838, 5.627, 15.826], [5.309, 5.552, 15.53], [6.764, 9.018, 14.754], [1.071, 0.627, 16.007], [7.291, 7.205, 16.179], [7.08, 0.396, 16.102]]}, "notes_on_the_results": {"known_limit": "Where our DFT code holds a lanthanide's 4f shell in the core, it uses pslibrary's PAW files with an added f projector. That projector was set by agreement with VASP, so a repeat in VASP isn't wholly independent. "}, "run_times": ["melt and quench of 2 cells with the learned potential PET-MAD, 64 runs (164 atoms): 3,923 to 6,856 s each on 4 vCPUs (AMD EPYC).", "r²SCAN relaxation in VASP, 127 runs (164 atoms): 1,276 to 7,498 s each on 16 vCPUs (AMD EPYC, Intel Xeon).", "HSE06 single point in VASP, 4 runs (164 atoms): 1,474 to 2,266 s each on 16 vCPUs (AMD EPYC)."]}